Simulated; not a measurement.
{"formula": "VMo2B2", "space_group": "P4/mbm", "property": "orbital make-up of the electronic states", "method": {"name": "r²SCAN, with Löwdin's projections of the states", "program": "our DFT code", "known_error": "In our tests on 61 crystals, our DFT code and VASP agreed within 0.05 eV on a centre and 1 point on a share nine times in ten, but another choice of orbitals often changes a share by 10 to 60% of itself, and typically moves a centre by 0.1 eV, or by 0.3 for an early metal's d and 0.7 for a metal's p."}, "notes": ["Our DFT code projects the states on free atoms' orbitals, made orthogonal by Löwdin's method, and our own script averages over energy, so counts and shares are approximate.", "A shell's centre is the mean energy of the middle 80% of its filled states, over all its element's atoms, and its marks are the means around their 10% and 90% points. Its count includes its share of the bonds, so a formally empty shell has one too.", "Energies are from the Fermi level, and states are counted down to −17 eV. A shell may have gaps between its marks, so its centre is a mean and needn't be a level. Weight in a distant band can pull a mark far out, and the centre too.", "Densities of states are of both spins, and are converged to about 5%, except beside narrow peaks and in dips. Those at the Fermi level are averaged over about 0.1 eV, so beside a steep edge they take in its tail.", "The rest of the states lies in shells that aren't named, such as most elements' outer s, or in no orbital, as between the atoms. Most metals' empty p shells aren't projected on, so their neighbours' counts and shares take in part of that weight."], "structure": {"cell": {"a": 5.877, "c": 3.122}, "sites": [["V", "2a", 0, 0, 0], ["Mo", "4h", 0.1783, 0.6783, 0.5], ["B", "4g", 0.3872, 0.8872, 0]], "relaxed_in": "r²SCAN", "starting_structure": "a calculated one from the Open Quantum Materials Database"}, "values": {"filled_shells": {"V 3d": {"electrons_per_atom": 3.8, "centre_eV": -2.49, "lower_mark_eV": -5.3, "upper_mark_eV": -0.4}, "Mo 4d": {"electrons_per_atom": 5.2, "centre_eV": -3.65, "lower_mark_eV": -7.2, "upper_mark_eV": -1.3}, "B 2p": {"electrons_per_atom": 2.5, "centre_eV": -4.62, "lower_mark_eV": -7.9, "upper_mark_eV": -2.4}}, "states_at_the_fermi_level_per_eV_per_atom": 0.49, "mean_states_per_eV_per_atom_in_ranges_from_the_fermi_level": {"−1.5 to 0 eV": 0.32, "−0.3 to 0 eV": 0.46, "0 to 0.3 eV": 0.47, "0 to 1.5 eV": 0.62}, "shares_at_the_fermi_level_percent": {"V 3d": 49, "Mo 4d": 41, "B 2p": 7, "the rest": 3}, "states_at_the_fermi_level_per_eV_per_atom_of_its_element": {"V 3d": 1.2, "Mo 4d": 0.5, "B 2p": 0.088}}, "ground_state": {"method": "r²SCAN", "program": "our DFT code", "energy_above_hull_meV_per_atom": 0, "magnetic_order": "none"}, "notes_on_the_results": {"notes": ["Within 1.5 eV of the Fermi level the density of states, per eV and atom and averaged over about 0.1 eV, is highest (0.79) at +1.00 eV. Within 1.5 eV of the Fermi level it is lowest (0.23) at −0.60 eV."]}, "run_times": {"this_property": ["Our DFT code, r²SCAN single point with density of states (10 atoms, 396 k-points, 2,541-point k-mesh for the density of states): 9 s on 16 vCPUs (AMD EPYC)."]}}